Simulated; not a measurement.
{"formula": "Zr3Fe2Pd2As4", "space_group": "Pm", "property": "relaxed structure and formation energy", "method": {"name": "r²SCAN", "program": "dft", "known_error": "On magnetic metals in our tests, it missed measured formation enthalpies by 0.08 eV per atom and volumes by 2% on average. Its competing phases and elements may have used any of our builds. Put on one zero, their energies agreed within 0.13 meV per atom in nine of ten, but about one magnetic run in fifty ended in another state."}, "notes": ["A learned potential took the relaxation's first steps, and DFT finished it. No distortion of lower symmetry was looked for, except any that an order of spins or orbitals brings, so the crystal may be unstable against one.", "The hull is built from a list of measured and predicted phases of these elements, in the same method. Most of those were relaxed by a learned potential and then loosely by DFT, which in a few left the potential's cell as it was.", "In our tests the cohesive energies of 22 transition metals missed by 0.4 eV per atom on average, and a compound carries its elements' errors in proportion.", "The states at the Fermi level are averaged over about 0.1 eV.", "A label such as Zr1 counts that element's sites, in the structure's order.", "Our list of phases has no other structure of this formula, so none was compared.", "r²SCAN puts the magnetic metals Cr, Fe and Co too low in energy beside many of their compounds, so one that has been made can seem unstable, most of all where that element is among its competing phases. In our tests, the formation energies of CoSb, Co₂P, Zr₂Co, HfCo₂, FeGe, FeSi and Cr₃Si lay about 0.1 to 0.2 eV per atom above measured ones, but those of Pt's alloys with Cr or Fe (CrPt₃, FePt, FePt₃ and Fe₃Pt) lay about as far below.", "r²SCAN can give a metal moments that are too large, or that the real one lacks, and can choose the wrong order."], "values": {"formation_energy_eV_per_atom": -0.785, "energy_above_hull_meV_per_atom": 59, "cohesive_energy_eV_per_atom": 4.97, "band_gap_eV": 0.0, "states_at_fermi_level_per_eV_per_atom": 0.17, "unenhanced_sommerfeld_coefficient_mJ_per_K2_per_mol_of_atoms": 0.41, "density_g_per_cm3": 7.7, "volume_Å3_per_atom": 17.61, "magnetic_order": "ferromagnetic", "kind_of_order_is_decided_in_this_method": true, "net_moment_μB_per_formula_unit": 4.14, "dimensions_of_bonding": 3, "is_polar": true, "nearest_neighbours_Å": {"Fe–As": 2.44, "Fe–Fe": 2.49, "Pd–As": 2.49, "Zr–As": 2.62, "Zr–Fe": 2.73}, "neighbours": {"Zr1": "5 As (1 at 2.62, 2 at 2.74 and 2 at 2.76 Å), 3 Pd (1 at 3.01 and 2 at 3.03 Å), 3 Fe (2 at 3.14 and 1 at 3.35 Å) and 2 Zr at 3.41 and 3.53 Å", "Zr2": "3 Fe (1 at 2.73 and 2 at 3.04 Å), 5 As (2 at 2.74, 2 at 2.90 and 1 at 2.91 Å), 3 Pd (2 at 2.92 and 1 at 3.22 Å) and 4 Zr (1 at 3.41, 2 at 3.42 and 1 at 3.53 Å)", "Zr3": "5 As (2 at 2.74, 2 at 2.82 and 1 at 2.85 Å), 3 Fe (1 at 2.79 and 2 at 3.04 Å), 3 Pd (2 at 3.01 and 1 at 3.10 Å) and 2 Zr at 3.42 Å [1 more As at 3.79 Å]", "Fe1": "4 As (2 at 2.44 and 2 at 2.53 Å), 2 Fe at 2.49 Å and 4 Zr (1 at 2.73, 2 at 3.04 and 1 at 3.35 Å)", "Fe2": "2 Fe at 2.49 Å, 4 As (1 at 2.51, 2 at 2.52 and 1 at 2.53 Å) and 5 Zr (1 at 2.79, 2 at 3.04 and 2 at 3.14 Å) [FeAs₄ tetrahedron, angles 100 to 119°]", "Pd1": "4 As (1 at 2.49, 2 at 2.58 and 1 at 2.64 Å), 2 Pd at 2.93 Å and 4 Zr (3 at 3.01 and 1 at 3.22 Å) [PdAs₄ tetrahedron, angles 92 to 120°]", "Pd2": "4 As (2 at 2.57, 1 at 2.65 and 1 at 2.77 Å), 5 Zr (2 at 2.92, 2 at 3.03 and 1 at 3.10 Å) and 2 Pd at 2.93 Å", "As1": "1 Fe at 2.53 Å, 3 Pd (2 at 2.57 and 1 at 2.64 Å) and 3 Zr (2 at 2.74 and 1 at 2.91 Å)", "As2": "1 Pd at 2.49 Å, 3 Fe (2 at 2.52 and 1 at 2.53 Å) and 3 Zr (1 at 2.62 and 2 at 2.82 Å)", "As3": "3 Fe (2 at 2.44 and 1 at 2.53 Å), 1 Pd at 2.65 Å and 4 Zr (2 at 2.74 and 2 at 2.90 Å)", "As4": "1 Fe at 2.51 Å, 3 Pd (2 at 2.58 and 1 at 2.77 Å) and 5 Zr (2 at 2.74, 2 at 2.76 and 1 at 2.85 Å)"}, "lowest_mixture_of_other_formulas": [{"formula": "Zr3Pd4As4", "space_group": "Pm", "share_of_atoms": 0.449, "formation_energy_eV_per_atom": -0.934, "structure_is_from": "OQMD"}, {"formula": "ZrAs", "space_group": "P6_3/mmc", "share_of_atoms": 0.301, "formation_energy_eV_per_atom": -1.332, "structure_is_from": "the Materials Project"}, {"formula": "Fe14As", "space_group": "P-1", "share_of_atoms": 0.195, "formation_energy_eV_per_atom": -0.029, "structure_is_from": "our own calculations"}, {"formula": "PdAs2", "space_group": "Pa-3", "share_of_atoms": 0.056, "formation_energy_eV_per_atom": -0.345, "structure_is_from": "the Materials Project"}], "energy_above_that_mixture_meV_per_atom": 59}, "structure": {"cell": {"a": 6.613, "b": 3.852, "c": 7.606, "beta": 88.63}, "sites": [["Zr", "1a", 0, 0, 0], ["Zr", "1a", 0.4942, 0, 0.8612], ["Zr", "1b", 0.5802, 0.5, 0.4962], ["Fe", "1a", 0.434, 0, 0.2178], ["Fe", "1b", 0.6535, 0.5, 0.1335], ["Pd", "1a", 0.8982, 0, 0.6165], ["Pd", "1b", 0.1971, 0.5, 0.7398], ["As", "1a", 0.2865, 0, 0.5281], ["As", "1a", 0.8013, 0, 0.3017], ["As", "1b", 0.2772, 0.5, 0.0788], ["As", "1b", 0.7866, 0.5, 0.8216]], "relaxed_in": "r²SCAN", "before_relaxation": {"source": "a calculated one from the Open Quantum Materials Database", "space_group": "Pm", "cell": {"a": 6.578, "b": 3.894, "c": 7.511, "beta": 90.39}, "sites": [["Zr", "1a", 0, 0, 0], ["Zr", "1a", 0.488, 0, 0.8572], ["Zr", "1b", 0.5575, 0.5, 0.4859], ["Fe", "1a", 0.4128, 0, 0.2198], ["Fe", "1b", 0.6499, 0.5, 0.123], ["Pd", "1a", 0.8818, 0, 0.6106], ["Pd", "1b", 0.1843, 0.5, 0.7349], ["As", "1a", 0.2637, 0, 0.5161], ["As", "1a", 0.7736, 0, 0.2907], ["As", "1b", 0.2788, 0.5, 0.0884], ["As", "1b", 0.7786, 0.5, 0.8175]]}}, "notes_on_the_results": {"notes": ["Through its 5 As, Zr1 shares edges with 4 Zr, 3 Fe and 3 Pd, and corners with 8 Zr (Zr–As–Zr 132 to 143°), 5 Fe and 3 Pd. Through its 5 As, Zr2 shares edges with 6 Zr, 3 Fe and 3 Pd, and corners with 4 Zr (Zr–As–Zr 132 to 143°), 3 Fe and 5 Pd. Through its 5 As, Zr3 shares edges with 4 Zr, 3 Fe and 3 Pd, and corners with 4 Zr (Zr–As–Zr 133 to 135°), 3 Fe and 5 Pd. Through its 4 As, Fe1 shares edges with 4 Zr and 2 Fe, and corners with 6 Zr, 2 Fe (Fe–As–Fe 104°) and 6 Pd. Through its 4 As, Fe2 shares edges with 5 Zr and 2 Fe, and corners with 5 Zr, 2 Fe (Fe–As–Fe 100°) and 6 Pd. Through its 4 As, Pd1 shares edges with 4 Zr and 2 Pd, and corners with 8 Zr, 6 Fe and 2 Pd (Pd–As–Pd 97°). Through its 4 As, Pd2 shares edges with 5 Zr and 2 Pd, and corners with 5 Zr, 6 Fe and 2 Pd (Pd–As–Pd 97°).", "The formation energy is relative to ω-Zr (lower in r²SCAN than its usual form), ferromagnetic bcc Fe, fcc Pd (ferromagnetic in r²SCAN, unlike the real metal; the moments lower that metal by about 10 meV per Pd atom) and black As (not its usual form).", "It has no gap, as the valence and conduction bands overlap, by at least 0.48 eV."]}, "run_times": {"relaxation_and_ground_state": ["The learned potential PET-OMat, first guess at the structure, which DFT may not use (11 atoms): 8 s on 4 vCPUs (AMD EPYC).", "r²SCAN single point, 2 runs (11 atoms): 22 s (168 k-points, light settings) and 30 s (48 k-points, spin-polarised) on 4 vCPUs (AMD EPYC).", "r²SCAN single point, 24 runs (spin-polarised): from 13 s (11 atoms, 168 k-points, light settings) to 3.2 min (44 atoms, 120 k-points) on 16 vCPUs (AMD EPYC), summing to 25 min.", "r²SCAN relaxation, 5 runs (spin-polarised): from 57 s (11 atoms, 210 k-points, 9 steps) to 5.6 min (44 atoms, 54 k-points, 10 steps) on 16 vCPUs (AMD EPYC), summing to 14 min.", "r²SCAN single point with band energies, 3 runs (11 atoms, 448 k-points, spin-polarised): from 53 s (bands at 30 k-points) to 74 s (bands at 304 k-points) on 16 vCPUs (AMD EPYC), summing to 3.0 min.", "Together these used 11 vCPU-hours."]}}